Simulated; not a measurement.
{"formula": "MgNiIrSn", "space_group": "F-43m", "property": "Mössbauer parameters", "of": {"nucleus": "119Sn"}, "method": {"name": "r²SCAN", "program": "dft", "known_error": "In our tests its isomer shifts missed 27 measured ones by 0.12 mm/s on average, and its splittings were typically a quarter off, and too large for tin(II)."}, "notes": ["The parameters are for atoms at rest. Velocities are for the γ ray of 23.87 keV.", "The isomer shift is against CaSnO₃ or SnO₂, from the density at the nucleus by a straight line that is fitted to the measured shifts of 27 sites. How well it ranks similar crystals hasn't been tested.", "The values leave out spin–orbit coupling."], "caution": "The crystal's structure or ground state is in some doubt; see the notes after the results.", "structure": {"cell": {"a": 6.241}, "sites": [["Mg", "4a", 0, 0, 0], ["Ni", "4c", 0.25, 0.25, 0.25], ["Ir", "4d", 0.75, 0.75, 0.75], ["Sn", "4b", 0.5, 0.5, 0.5]], "relaxed_in": "r²SCAN", "starting_structure": "a calculated one from the Alexandria database"}, "values": {"sites": {"Sn": {"isomer_shift_mm_per_s": 1.13, "quadrupole_splitting_mm_per_s": 0}}}, "ground_state": {"method": "r²SCAN", "program": "dft", "energy_above_hull_meV_per_atom": 63, "magnetic_order": "none", "kind_of_order_is_decided_in_this_method": false}, "notes_on_the_results": {"notes": ["By Löwdin's projections, Sn's valence shell holds 1.42 s and 3.26 p electrons. These counts move charge from anions to cations, so they compare only between sites with like neighbours, and to about 0.03 electron. In a few test crystals an s electron was worth about +3.6 mm/s of shift, and a p electron −0.4.", "The remaining notes are on the crystal's structure and ground state.", "The magnetic order is undecided, since the lowest states are too close to rank with confidence."]}, "run_times": {"this_property": ["r²SCAN single point with electric field gradients, 2 runs (4 atoms): 33 s (19×19×19 k-mesh) and 68 s (25×25×25 k-mesh) on 4 vCPUs (Intel Xeon).", "r²SCAN single point (4 atoms, 15×15×15 k-mesh): 25 s on 4 vCPUs (Intel Xeon).", "Together these used 8.4 vCPU-minutes."]}}